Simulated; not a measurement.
{"formula": "C14H14FeO7", "space_group": "P2_1", "property": "orbital make-up of the electronic states", "method": {"name": "r²SCAN+rVV10, with Löwdin's projections of the states", "program": "our DFT code", "known_error": "In our tests on 61 crystals, our DFT code and VASP agreed within 0.05 eV on a centre and 1 point on a share nine times in ten, but another choice of orbitals often changes a share by 10 to 60% of itself, and typically moves a centre by 0.1 eV, or by 0.3 for an early metal's d and 0.7 for a metal's p."}, "notes": ["Our DFT code projects the states on free atoms' orbitals, made orthogonal by Löwdin's method, and our own script averages over energy, so counts and shares are approximate.", "A shell's centre is the mean energy of the middle 80% of its filled states, over all its element's atoms, and its marks are the means around their 10% and 90% points. Its count includes its share of the bonds, so a formally empty shell has one too.", "What a shell has below the lowest energy that is counted, as in the 2s bands of N, O and F, is left out, so its count can be short.", "Energies are from the valence-band top, and states are counted down to −12 eV. A shell may have gaps between its marks, so its centre is a mean and needn't be a level. Weight in a distant band can pull a mark far out, and the centre too.", "The shares of the highest filled and the lowest empty state are means over any states that are degenerate with them. Those within 0.3 eV can differ, since a flatter band nearby can outweigh that state.", "The rest of the states lies in shells that aren't named, such as most elements' outer s, or in no orbital, as between the atoms. Most metals' empty p shells aren't projected on, so their neighbours' counts and shares take in part of that weight.", "The remaining notes are on the crystal's structure and ground state.", "In a crystal of molecules, the gap in r²SCAN+rVV10 was typically 35 to 45% narrower than by G₀W₀ in our tests."], "structure": {"cell": {"a": 9.948, "b": 7.056, "c": 10.472, "beta": 110.22}, "sites": [["Fe", "2a", 0.1367, 0.0055, 0.3119], ["H", "2a", 0.2198, 0.1157, 0.0943], ["H", "2a", 0.1861, 0.7735, 0.0506], ["H", "2a", 0.2063, 0.5205, 0.6916], ["H", "2a", 0.2127, 0.5673, 0.2323], ["H", "2a", 0.2886, 0.7146, 0.801], ["H", "2a", 0.288, 0.4644, 0.0372], ["H", "2a", 0.3221, 0.0005, 0.7496], ["H", "2a", 0.3299, 0.2421, 0.7101], ["H", "2a", 0.3408, 0.1722, 0.8773], ["H", "2a", 0.3678, 0.2354, 0.328], ["H", "2a", 0.3959, 0.543, 0.7541], ["H", "2a", 0.4019, 1.0098, 0.5239], ["H", "2a", 0.4442, 0.3278, 0.1157], ["H", "2a", 0.4361, 0.4795, 0.9795], ["C", "2a", 0.0016, 0.8576, 0.2063], ["C", "2a", 0.0544, 0.2231, 0.2483], ["C", "2a", 0.088, 0.0332, 0.4592], ["C", "2a", 0.2527, 0.0163, 0.1785], ["C", "2a", 0.2753, 0.8167, 0.1414], ["C", "2a", 0.2815, 0.65, 0.4931], ["C", "2a", 0.2862, 0.781, 0.3842], ["C", "2a", 0.2934, 0.6794, 0.2604], ["C", "2a", 0.295, 0.6209, 0.7207], ["C", "2a", 0.3343, 0.0884, 0.3098], ["C", "2a", 0.3511, 0.9643, 0.4195], ["C", "2a", 0.3705, 0.1358, 0.7896], ["C", "2a", 0.4047, 0.4645, 0.0688], ["C", "2a", 0.4691, 0.623, 0.1694], ["O", "2a", -0.0024, 0.3603, 0.2], ["O", "2a", 0.0502, 0.0597, 0.5494], ["O", "2a", 0.0854, 0.2637, 0.867], ["O", "2a", 0.2752, 0.4787, 0.4822], ["O", "2a", 0.2877, 0.7412, 0.608], ["O", "2a", 0.4072, 0.8015, 0.1152], ["O", "2a", 0.4327, 0.5987, 0.2886]], "relaxed_in": "r²SCAN+rVV10", "starting_structure": "a measured one from the Crystallography Open Database"}, "values": {"filled_shells": {"Fe 3d": {"electrons_per_atom": 6.8, "centre_eV": -1.54, "lower_mark_eV": -5.8, "upper_mark_eV": -0.2}, "H 1s": {"electrons_per_atom": 0.7, "centre_eV": -4.85, "lower_mark_eV": -8.9, "upper_mark_eV": -2.2}, "C 2p": {"electrons_per_atom": 2.6, "centre_eV": -4.92, "lower_mark_eV": -8.5, "upper_mark_eV": -1.6}, "O 2p": {"electrons_per_atom": 4.4, "centre_eV": -4.56, "lower_mark_eV": -8.2, "upper_mark_eV": -0.7}}, "shares_within_0.3_eV_of_the_valence_band_top_percent": {"C 2p": 35, "Fe 3d": 33, "O 2p": 21, "H 1s": 1, "the rest": 9}, "shares_within_0.3_eV_of_the_conduction_band_bottom_percent": {"C 2p": 38, "Fe 3d": 32, "O 2p": 16, "H 1s": 1, "the rest": 14}, "shares_of_the_highest_filled_state_percent": {"C 2p": 35, "Fe 3d": 34, "O 2p": 21, "H 1s": 1, "the rest": 9}, "shares_of_the_lowest_empty_state_percent": {"C 2p": 39, "Fe 3d": 31, "O 2p": 16, "H 1s": 1, "the rest": 14}}, "ground_state": {"method": "r²SCAN+rVV10", "program": "our DFT code", "energy_above_hull_meV_per_atom": 257, "magnetic_order": "none"}, "notes_on_the_results": {"notes": ["The remaining notes are on the crystal's structure and ground state.", "Its volume ends 6% smaller than in the measured structure from which it began. The calculation leaves out thermal and zero-point expansion."]}, "run_times": {"this_property": ["Our DFT code, r²SCAN+rVV10 single point with density of states (72 atoms, 36 k-points, 288-point k-mesh for the density of states): 6.5 min on 16 vCPUs (Intel Xeon)."]}}